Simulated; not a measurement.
{"formula": "ThAl4C4", "space_group": "I4/m", "property": "infrared spectrum", "method": {"name": "r²SCAN, from the harmonic vibrations at Γ and the Born charges", "program": "dft", "known_error": "In our tests of r²SCAN on 200 measured infrared and Raman lines of 41 crystals, half of the frequencies were within 1.6% and nine in ten within 7%, soft ones worst, but no intensity was compared with a measurement."}, "notes": ["By symmetry, the optical modes are 4Ag + 4Bg + 2Eg, seen in Raman spectra alone; 2Au + 4Eu, seen in infrared spectra alone; and 2Bu, seen in neither.", "Only a few kinds of bond are examined in naming a mode's motion, so it may also stretch others.", "The lines are at their harmonic, transverse frequencies, and a negative one is imaginary. Stability away from Γ wasn't calculated. Intensities are areas, averaged over directions and for a mole of the formula as it's written. A relative one has the largest as 100, and is null where symmetry forbids the line. Brackets give the direction of the field that is absorbed. Only the main shares of the kinetic energy are given.", "The values leave out spin–orbit coupling."], "caution": "Some of these results are doubtful; see the notes after them.", "values": {"infrared_active_lines": 6, "strongest_line_cm-1": null}, "structure": {"cell": {"a": 8.223, "c": 3.333}, "sites": [["Th", "2a", 0, 0, 0], ["Al", "8h", 0.1798, 0.3584, 0], ["C", "8h", 0.2475, 0.5892, 0]], "relaxed_in": "r²SCAN", "starting_structure": "a calculated one from the Materials Project"}, "ground_state": {"method": "r²SCAN", "program": "dft", "energy_above_hull_meV_per_atom": 0, "magnetic_order": "none"}, "notes_on_the_results": {"notes": ["In r²SCAN the gap is only 0.18 eV, under the 0.3 eV that we ask of an infrared spectrum. So the spectrum's numbers are only as calculated, and none but the number of lines counts as a value.", "The second strongest line, at 546 cm⁻¹, is 90% as strong as the strongest, so a small error could make them change places.", "The Born charges, as means over directions and each element's atoms, are 6.66 for Th, 2.29 for Al and −3.96 for C.", "The remaining notes are on the crystal's structure and ground state.", "In r²SCAN, a gap as narrow as this crystal's is often half the real one, or less."]}, "run_times": {"this_property": ["r²SCAN DFPT Γ-point phonons, permittivity and Born charges with their ground state (9 atoms, 375 k-points, 1,029-point k-mesh for the density and further k-points of its own for the field's response): 50 s on 16 vCPUs (AMD EPYC).", "r²SCAN DFPT Γ-point phonons with their ground state (9 atoms, 1,296 k-points): 39 s on 16 vCPUs (AMD EPYC).", "Together these used 24 vCPU-minutes."]}}